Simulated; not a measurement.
{"series": "Rh*, on the clean faces of conductors", "what_changes": "the face", "about": "These values are gathered from the members' own records, and the series may have further members that aren't given here. A pair of members is compared in the methods that have both. The methods disagree on it if two put it in opposite orders, each by more than any stated margin, and it's otherwise too close to tell if one is within that margin. Signs are counted likewise. A percentage is null where the mean size is within the margin. Agreement between methods doesn't show that they're right.", "quantities": [{"quantity": "the energy of Rh(solid) → Rh*, in eV", "methods_and_checks": ["Plane-wave PAW DFT. rev-vdW-DF2 made the structures and vibrations, from starts that learned potentials proposed, and r²SCAN+rVV10, optB88-vdW and RPBE are single points on those structures. optB88-vdW is close kin to rev-vdW-DF2, so their agreement shows little, and RPBE has no dispersion, so it binds large fragments too weakly. A star marks what is adsorbed. Each fragment is alone in its cell on a clean face, where a film that grows is crowded and rough. Energies are electronic, with no zero-point energy unless they say so. Against 9 binding energies of H, O and small molecules on Ru, Rh and Ir, derived from measurements, the mean absolute error was 0.33 eV (29% of the mean size) in rev-vdW-DF2, 0.49 (43%) in r²SCAN+rVV10, 0.33 (29%) in optB88-vdW and 0.29 (25%) in RPBE. In rev-vdW-DF2, all of them were too strong. RPBE's error is mostly that of NH₃ and two alkanes, which it binds too weakly or not at all. In rev-vdW-DF2, 7 differences between them of over 0.2 eV (0.61 on average) were 25% off, and 100% had the right sign. So rev-vdW-DF2 missed our pass mark (0.2 eV and 25%, with differences under 50% off and 85% right in sign). Trends between faces are barely tested. No measured case had a halogen, a precursor or a large ligand, or was on Mo or a compound."], "members": [{"member": "MnP-type RhSi(011)", "rev-vdW-DF2": 0.7, "r²SCAN+rVV10": 0.77, "optB88-vdW": 0.65, "RPBE": 0.54}, {"member": "Rh(100)", "rev-vdW-DF2": 0.83, "r²SCAN+rVV10": 0.84, "optB88-vdW": 0.76, "RPBE": 0.67}, {"member": "Rh(111)", "rev-vdW-DF2": 1.55, "r²SCAN+rVV10": 1.62, "optB88-vdW": 1.47, "RPBE": 1.36}, {"member": "Rh(211)", "rev-vdW-DF2": 0.4, "r²SCAN+rVV10": 0.39, "optB88-vdW": 0.38, "RPBE": 0.34}, {"member": "RhAl(110)", "rev-vdW-DF2": 1.03, "r²SCAN+rVV10": 1.07, "optB88-vdW": 0.93, "RPBE": 0.76}], "agreement": {"margin": 0.05, "all methods but RPBE": {"on_each_member's_sign": {"agree": 5, "disagree": 0}, "on_each_pair's_order": {"agree": 10, "disagree": 0}}, "all methods": {"on_each_member's_sign": {"agree": 5, "disagree": 0}, "on_each_pair's_order": {"agree": 10, "disagree": 0}}, "r²SCAN+rVV10 against rev-vdW-DF2": {"on_each_member's_sign": {"agree": 5, "disagree": 0}, "on_each_pair's_order": {"agree": 10, "disagree": 0}, "mean_difference": 0.036, "mean_absolute_difference_as_percent_of_the_mean_size": 4.4, "mean_absolute_difference_in_changes_between_members_as_percent_of_their_mean_size": 8.4}, "optB88-vdW against rev-vdW-DF2": {"on_each_member's_sign": {"agree": 5, "disagree": 0}, "on_each_pair's_order": {"agree": 10, "disagree": 0}, "mean_difference": -0.064, "mean_absolute_difference_as_percent_of_the_mean_size": 7.1, "mean_absolute_difference_in_changes_between_members_as_percent_of_their_mean_size": 7.2}, "RPBE against rev-vdW-DF2": {"on_each_member's_sign": {"agree": 5, "disagree": 0}, "on_each_pair's_order": {"agree": 10, "disagree": 0}, "mean_difference": -0.168, "mean_absolute_difference_as_percent_of_the_mean_size": 18.6, "mean_absolute_difference_in_changes_between_members_as_percent_of_their_mean_size": 17.1}}}]}